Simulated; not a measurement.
{"material": "amorphous SiO₂/largely crystalline HfO₂ with an oxide layer of 75% Y and 25% Ti", "family": "dipole layers between amorphous silica and largely crystalline hafnia", "design": {"dopant": "Ti", "codopant": "Y", "share": 75}, "added_cations_1e14_per_cm2": {"Ti": 1.81, "Y": 5.44}, "method": "Learned potentials made this structure. NEP89 quenched the two films, and PET-MAD relaxed them, and then, with every mass set to 25 u, melted the middle of the stack at 5000 K, held it at 3200 K for 4.5 ps, cooled it to 1400 K in 9 ps and then to 100 K, and relaxed it. r²SCAN at 500 eV (PAW, Γ point, dipole correction) then relaxed it for up to 12 steps, towards 0.12 eV/Å. Atoms tagged 0 stayed where the potentials put them, and those tagged 2 moved as one body. The undoped stacks' and crystalline oxides' values were calculated beforehand in the DFT code, with the same PAW files. A threshold shift is the vacuum step of a blank, which is the same stack with a layer of HfO₂, less this stack's.", "check_against_measurements": "This method missed its check: for six elements, differences between mean shifts were 0.32 V off, where 0.25 was allowed and predicting no change gives 0.44. That supports a large change's direction, and not its size. The other quantities are unchecked. Measured with Ti alone, in other stacks: about +0.25 V for 1 nm of its oxide (Maeng et al., Applied Physics Letters 96, 082905, 2010). Measured with Y alone, in other stacks: −0.14 V for 0.1 nm of its oxide, and −0.22 V for 0.7 nm (Zheng et al., IEEE Transactions on Electron Devices, 2022).", "limits": "There is no silicon channel, gate metal or fixed charge, and the layer was put at the interface by hand. The potentials have no explicit long-range electrostatics. PET-MAD's energies favour large dipoles more than r²SCAN's do, so it probably exaggerates differences between layers. The slab's free faces can set its gap. The melt's height is fixed by an assumed volume for each oxide, which the added thickness mostly repeats.", "note": "This is one small glass. Its step scatters from glass to glass by 0.6 to 1.2 V, depending on the layer, so only the mean of many is a prediction. A state's shares are as the DFT code divides it among the atoms, and another division would give other shares.", "zero_of_the_shifts": "The blank only adds HfO₂ to HfO₂, which should shift nothing, yet its vacuum step lies 0.26 ± 0.05 V from that of the stack with no layer, for an unknown cause. So the zero of these shifts is unsure by about that much, and those from the blank were mostly more negative than the measured ones. This layer's mean shift is negative from the blank and positive from the stack with no layer, so the calculation doesn't show which way it moves a threshold.", "threshold_shift_of_all_cells_V": {"mean": -0.217, "standard_error": 0.07, "cells": 128, "mean_from_the_stack_with_no_layer": 0.047}, "r2SCAN": {"vacuum_step_hafnia_less_silica_eV": -2.122, "slab_gap_eV": 3.435, "highest_filled_state_shares": {"O": 0.95, "Si": 0.02, "Hf": 0.01, "Y": 0.01, "Ti": 0.01}, "lowest_empty_state_shares": {"O": 0.24, "Si": 0.01, "Hf": 0.02, "Y": 0.0, "Ti": 0.73}, "threshold_shift_V": 1.374, "largest_force_left_eV_per_angstrom": 0.116, "dopants": {"Ti": {"effective_coordination_number": 4.37, "oxygen_bond_angstrom": 1.858, "share_of_its_oxygens_on_Si": 0.5, "share_of_its_oxygens_on_Hf": 0.5}, "Y": {"effective_coordination_number": 5.71, "oxygen_bond_angstrom": 2.305, "share_of_its_oxygens_on_Si": 0.31, "share_of_its_oxygens_on_Hf": 0.85}}, "Si_O_Si_bridges": 39, "oxygens_on_one_Si": 18, "O_O_bonds": 0}, "structure_from_the_learned_potentials": {"cell_angstrom": [10.5, 10.5, 29.0], "elements": "O Si Si O Si Si O O O O O O O O Si Si O Si O O Si O Si O O O O O O O O O Si Si Si Si O Si O O O O O O O O O Si Si Si O O Si O Si Si Si O O Si O Si O O O O O O O O Si O O O O Hf O Hf Hf O O Hf O O Hf O O O O O O O O O Hf O O O O Hf Hf O Hf Hf Hf O O Hf O Hf O O Hf Hf Hf O Hf O Hf Hf O Hf O O O O O O O O O O O O Hf O O Hf O O Hf Hf O O Y O O O O O Y Ti Y O Y O O O O O Ti O Y Y O", "tags": "001111010100100111101010100001111000001110011111100001000101111000001001212112212111211222221112121212211222212222211212111111122121111222211212111111111111111111111", "positions_angstrom": [[3.792, 8.636, 7.771], [7.759, 6.128, 6.038], [9.823, 1.334, 9.647], [7.353, 8.646, 11.312], [0.103, 8.714, 9.141], [3.389, 3.696, 10.808], [2.529, 9.743, 5.842], [4.062, 4.992, 10.01], [0.84, 8.974, 7.645], [9.589, 7.403, 9.07], [9.82, 1.981, 8.173], [0.315, 0.647, 6.153], [1.084, 8.244, 10.358], [5.934, 2.507, 5.747], [5.158, 8.145, 8.512], [6.182, 10.288, 13.828], [10.202, 3.073, 12.784], [3.16, 1.307, 9.132], [5.6, 9.175, 14.837], [5.305, 6.587, 8.13], [0.96, 8.776, 16.787], [7.894, 6.068, 7.649], [6.812, 5.059, 13.119], [7.062, 10.428, 5.702], [6.414, 3.052, 9.779], [6.581, 5.103, 5.59], [7.075, 1.338, 7.899], [5.059, 8.904, 5.464], [7.426, 7.683, 5.629], [5.082, 8.596, 10.059], [3.483, 4.507, 14.007], [5.373, 10.154, 12.345], [7.821, 3.563, 10.453], [0.003, 4.905, 6.176], [1.467, 10.311, 6.926], [2.9, 5.617, 5.971], [6.392, 8.9, 7.769], [5.436, 4.038, 6.055], [1.082, 2.598, 16.228], [7.797, 6.2, 13.739], [6.405, 0.423, 10.191], [0.161, 3.307, 6.023], [8.515, 2.015, 5.85], [7.452, 4.226, 11.878], [10.418, 6.981, 13.332], [8.642, 2.142, 10.453], [2.923, 2.839, 9.522], [0.932, 2.644, 11.857], [6.092, 1.586, 9.124], [7.073, 1.446, 6.281], [10.377, 5.223, 7.775], [4.625, 1.343, 8.479], [3.629, 8.592, 6.135], [8.675, 4.773, 9.731], [6.535, 8.962, 6.13], [9.963, 1.967, 6.553], [4.356, 5.309, 8.394], [1.931, 3.917, 11.564], [9.2, 5.596, 5.455], [4.137, 6.024, 13.708], [3.219, 0.427, 10.491], [6.115, 9.528, 10.919], [9.866, 10.178, 9.527], [1.372, 5.433, 5.503], [4.016, 4.548, 5.384], [2.956, 5.472, 7.596], [5.168, 4.098, 7.67], [2.117, 0.875, 8.0], [6.348, 3.938, 14.198], [3.246, 7.139, 5.563], [9.157, 5.873, 8.628], [0.61, 1.833, 10.49], [4.381, 7.54, 23.616], [0.256, 4.776, 15.068], [0.883, 10.354, 23.571], [6.236, 8.936, 19.184], [0.048, 9.44, 12.769], [0.883, 3.734, 22.081], [4.383, 8.986, 22.094], [4.001, 2.865, 16.014], [6.135, 5.149, 21.6], [2.607, 10.122, 19.373], [4.394, 3.858, 19.937], [8.484, 2.427, 15.696], [4.382, 3.733, 22.084], [0.765, 3.873, 19.973], [5.745, 4.521, 17.759], [6.135, 10.399, 21.61], [0.882, 5.099, 23.556], [7.88, 10.353, 23.571], [7.885, 5.1, 23.556], [2.633, 5.148, 21.6], [4.151, 6.476, 19.383], [6.09, 1.854, 17.535], [0.601, 2.629, 18.191], [7.88, 2.296, 23.612], [7.837, 4.483, 19.724], [7.88, 7.54, 23.615], [8.101, 5.692, 16.411], [6.132, 6.395, 23.186], [5.89, 5.448, 19.493], [4.38, 2.294, 23.614], [0.883, 8.987, 22.097], [9.826, 5.26, 19.511], [4.477, 2.88, 18.033], [2.633, 2.619, 21.799], [9.633, 7.873, 21.805], [7.882, 8.986, 22.095], [9.631, 10.399, 21.615], [1.398, 7.834, 12.282], [6.132, 7.872, 21.804], [2.632, 10.4, 21.612], [9.632, 6.394, 23.187], [9.631, 1.152, 23.196], [2.632, 6.395, 23.186], [10.207, 0.809, 14.686], [9.84, 10.373, 19.379], [0.882, 2.296, 23.611], [9.583, 6.432, 15.3], [6.132, 1.148, 23.193], [6.22, 9.44, 17.321], [10.117, 2.866, 14.775], [9.31, 1.585, 18.348], [4.384, 9.229, 19.944], [1.115, 1.077, 19.36], [4.235, 2.8, 11.943], [9.867, 4.21, 17.859], [9.631, 2.62, 21.801], [4.386, 10.352, 23.568], [3.599, 1.017, 18.224], [4.383, 5.099, 23.557], [8.497, 8.254, 15.34], [2.273, 9.032, 17.719], [1.411, 9.407, 15.337], [4.703, 2.833, 14.062], [9.633, 5.148, 21.599], [6.13, 2.62, 21.8], [7.881, 3.735, 22.082], [2.633, 7.874, 21.804], [0.85, 9.171, 20.017], [2.565, 5.398, 19.557], [2.632, 1.15, 23.194], [8.054, 9.376, 19.878], [0.882, 7.54, 23.615], [4.702, 0.313, 16.279], [6.065, 1.205, 14.658], [2.524, 4.073, 18.004], [2.558, 9.481, 12.783], [0.529, 7.231, 16.492], [6.694, 7.106, 18.656], [2.3, 4.501, 15.861], [3.409, 0.478, 12.324], [8.592, 8.269, 12.965], [5.417, 5.833, 12.698], [6.49, 7.285, 16.061], [7.778, 10.193, 13.671], [1.706, 1.474, 12.755], [10.152, 9.628, 17.418], [2.955, 6.801, 12.933], [3.727, 0.954, 14.105], [1.052, 10.414, 13.856], [4.585, 6.506, 15.191], [7.72, 3.524, 17.39], [8.504, 0.081, 15.833], [0.892, 6.431, 19.337]]}, "structure_after_r2SCAN": {"cell_angstrom": [10.5, 10.5, 29.0], "elements": "O Si Si O Si Si O O O O O O O O Si Si O Si O O Si O Si O O O O O O O O O Si Si Si Si O Si O O O O O O O O O Si Si Si O O Si O Si Si Si O O Si O Si O O O O O O O O Si O O O O Hf O Hf Hf O O Hf O O Hf O O O O O O O O O Hf O O O O Hf Hf O Hf Hf Hf O O Hf O Hf O O Hf Hf Hf O Hf O Hf Hf O Hf O O O O O O O O O O O O Hf O O Hf O O Hf Hf O O Y O O O O O Y Ti Y O Y O O O O O Ti O Y Y O", "tags": "001111010100100111101010100001111000001110011111100001000101111000001001212112212111211222221112121212211222212222211212111111122121111222211212111111111111111111111", "positions_angstrom": [[3.792, 8.636, 7.771], [7.759, 6.128, 6.038], [9.822, 1.328, 9.638], [7.319, 8.662, 11.284], [0.101, 8.721, 9.118], [3.379, 3.761, 10.735], [2.529, 9.743, 5.842], [4.084, 5.051, 10.005], [0.84, 8.974, 7.645], [9.597, 7.401, 9.086], [9.82, 1.981, 8.173], [0.315, 0.647, 6.153], [1.141, 8.299, 10.293], [5.934, 2.507, 5.747], [5.158, 8.145, 8.512], [6.223, 10.475, 13.73], [10.173, 3.217, 12.622], [3.155, 1.36, 9.104], [5.656, 9.442, 14.83], [5.305, 6.587, 8.13], [1.021, 8.98, 16.624], [7.894, 6.068, 7.649], [6.955, 5.216, 13.043], [7.062, 10.428, 5.702], [6.422, 3.061, 9.772], [6.581, 5.103, 5.59], [7.075, 1.338, 7.899], [5.059, 8.904, 5.464], [7.426, 7.683, 5.629], [5.05, 8.62, 10.052], [3.609, 4.746, 13.785], [5.366, 10.236, 12.302], [7.837, 3.556, 10.442], [0.003, 4.905, 6.176], [1.467, 10.311, 6.926], [2.9, 5.617, 5.971], [6.392, 8.9, 7.769], [5.436, 4.038, 6.055], [1.168, 2.819, 16.032], [8.044, 6.296, 13.56], [6.412, 0.437, 10.171], [0.161, 3.307, 6.023], [8.515, 2.015, 5.85], [7.458, 4.216, 11.865], [10.572, 7.216, 13.291], [8.643, 2.127, 10.452], [2.929, 2.91, 9.439], [0.926, 2.749, 11.755], [6.091, 1.599, 9.114], [7.073, 1.446, 6.281], [10.377, 5.223, 7.775], [4.625, 1.343, 8.479], [3.629, 8.592, 6.135], [8.685, 4.768, 9.726], [6.535, 8.962, 6.13], [9.963, 1.967, 6.553], [4.356, 5.309, 8.394], [1.922, 4.013, 11.455], [9.2, 5.596, 5.455], [4.292, 6.254, 13.538], [3.197, 0.527, 10.486], [6.09, 9.552, 10.894], [9.857, 10.175, 9.521], [1.372, 5.433, 5.503], [4.016, 4.548, 5.384], [2.956, 5.472, 7.596], [5.168, 4.098, 7.67], [2.117, 0.875, 8.0], [6.425, 4.203, 14.202], [3.246, 7.139, 5.563], [9.157, 5.873, 8.628], [0.626, 1.852, 10.446], [4.464, 7.883, 23.376], [0.271, 4.951, 14.888], [0.966, 10.697, 23.331], [6.346, 9.388, 18.977], [0.072, 9.653, 12.559], [0.966, 4.077, 21.841], [4.466, 9.329, 21.854], [4.055, 3.143, 15.816], [6.218, 5.492, 21.36], [2.682, 10.454, 19.147], [4.46, 4.227, 19.716], [8.517, 2.665, 15.524], [4.465, 4.077, 21.844], [0.85, 4.198, 19.734], [5.759, 4.923, 17.528], [6.218, 10.742, 21.37], [0.965, 5.443, 23.316], [7.963, 10.697, 23.331], [7.968, 5.444, 23.316], [2.716, 5.491, 21.36], [4.185, 6.834, 19.233], [6.123, 2.254, 17.368], [0.662, 2.91, 17.969], [7.963, 2.639, 23.372], [7.886, 4.876, 19.469], [7.963, 7.884, 23.375], [8.135, 5.972, 16.291], [6.215, 6.739, 22.946], [5.929, 5.838, 19.254], [4.464, 2.637, 23.374], [0.966, 9.331, 21.857], [9.888, 5.563, 19.26], [4.512, 3.263, 17.833], [2.716, 2.962, 21.559], [9.716, 8.216, 21.565], [7.965, 9.33, 21.855], [9.714, 10.743, 21.375], [1.513, 8.031, 12.207], [6.215, 8.216, 21.564], [2.715, 10.744, 21.372], [9.715, 6.738, 22.946], [9.714, 1.496, 22.956], [2.715, 6.739, 22.946], [10.206, 0.978, 14.602], [9.93, 10.661, 19.154], [0.965, 2.639, 23.371], [9.661, 6.63, 15.164], [6.215, 1.492, 22.953], [6.536, 10.01, 17.172], [10.153, 3.025, 14.612], [9.398, 1.829, 18.099], [4.477, 9.604, 19.697], [1.176, 1.384, 19.163], [4.24, 2.872, 11.856], [9.924, 4.474, 17.632], [9.714, 2.964, 21.561], [4.469, 10.695, 23.328], [3.639, 1.386, 18.036], [4.466, 5.443, 23.317], [8.547, 8.443, 15.186], [2.351, 9.332, 17.509], [1.415, 9.56, 15.153], [4.812, 3.063, 13.92], [9.716, 5.491, 21.359], [6.214, 2.964, 21.56], [7.964, 4.078, 21.842], [2.716, 8.217, 21.564], [0.948, 9.482, 19.793], [2.605, 5.749, 19.32], [2.715, 1.494, 22.954], [8.168, 9.65, 19.695], [0.965, 7.883, 23.375], [4.775, 0.677, 16.152], [6.167, 1.444, 14.486], [2.585, 4.437, 17.748], [2.597, 9.684, 12.77], [0.63, 7.415, 16.36], [6.638, 7.54, 18.376], [2.342, 4.75, 15.593], [3.466, 0.66, 12.295], [8.689, 8.454, 12.84], [5.612, 6.054, 12.586], [6.546, 7.541, 15.963], [7.805, 10.348, 13.535], [1.73, 1.675, 12.737], [10.205, 9.81, 17.253], [3.129, 7.037, 12.749], [3.826, 1.182, 14.045], [1.007, 10.6, 13.716], [4.69, 6.737, 15.027], [7.735, 3.865, 17.13], [8.468, 0.285, 15.742], [0.928, 6.76, 19.135]]}, "run_times": ["melt and quench of 2 cells with the learned potential PET-MAD, 64 runs (165 atoms): 2,120 to 9,281 s each on 4 vCPUs (AMD EPYC, Intel Xeon).", "r²SCAN relaxation, 128 runs (165 atoms): 113 to 1,138 s each on 16 vCPUs (AMD EPYC, Intel Xeon).", "HSE06 single point, 4 runs (165 atoms): 720 to 931 s each on 16 vCPUs (Intel Xeon)."]}